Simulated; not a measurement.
{"step": "CHC(O)O* + O* → CC(O)O* + OH*", "face": "Rh(100)", "about": "Part of a network of reactions for the thermal atomic layer deposition of Rh on itself. The slab was cut from the crystal at rev-vdW-DF2's lattice (a = 3.811 Å), and is 7.6 Å thick, with its lowest 60% of atoms held. In rev-vdW-DF2 its surface energy is 14% above that of the lowest face that was tried, (111). In rev-vdW-DF2's tests of this slab with Cl, CO and an adatom, a finer k-mesh than the energies' moved an energy of adsorption by up to 0.01 eV (0.6%), a wider cell (where the site was the same) by 0.007 eV (0.4%), and more held layers by 0.02 eV (1.1%), where the percentages are of those energies' mean size.", "method": "Plane-wave PAW DFT in our DFT code. rev-vdW-DF2 made the structures and vibrations, from starts that learned potentials proposed, and r²SCAN+rVV10, optB88-vdW and RPBE are single points on those structures. optB88-vdW is close kin to rev-vdW-DF2, so their agreement shows little, and RPBE has no dispersion, so it binds large fragments too weakly. A star marks what is adsorbed. Each fragment is alone in its cell on a clean face, where a film that grows is crowded and rough. Energies are electronic, with no zero-point energy unless they say so. The slab is Rh80, with its lowest 48 atoms held, in a cell of 1.16 nm² by 25 Å, with a dipole correction. Its k-mesh is 2×2 shifted for structures and 3×3 for energies, which are extrapolated from a Gaussian smearing of 0.2 eV. Each energy had a search for lower electronic states. rev-vdW-DF2's also tested for a magnet, and the other methods have spin only where it found one. Wavenumbers are with the slab held still, so by the reduced mass the stretch of a bond to one of its atoms is too low, by up to about half where that atom is much the lighter. Reactants and products are each at their lowest found, and apart, from runs that aren't among those timed here. Atoms count as bonded within 1.22 times the sum of their covalent radii plus 0.1 Å, and hollows of different stacking aren't told apart.", "search": "The learned potential PET-MAD began 18 scans and 40 guesses with the bonds half made, and refined the lowest, which it also tried at 24 other places. Another learned potential climbed from 32 copies of the lowest tops. DFT tried 2 of the lowest paths, and a lower one may exist. Moves between sites and conformers are taken to be faster than the step. One calculator jumped between all these structures, which is the likely cause of any warning on its trajectory's energy.", "known_errors": ["Against 15 barriers of small molecules on Ru, Rh, Ir and NiAl, derived from measurements (three are those of functionals that match molecular beams, one of them RPBE), the mean absolute error was 0.41 eV (46% of the mean size) in rev-vdW-DF2, 0.50 (55%) in r²SCAN+rVV10, 0.35 (39%) in optB88-vdW and 0.16 (18%) in RPBE. On average rev-vdW-DF2 put the 7 from the gas 0.56 eV (77%) too low, the 5 splittings on the surface 0.29 eV (31%) too low and the 3 recombinations 0.28 eV (22%) too high. In rev-vdW-DF2, 29 differences between them of over 0.2 eV (0.87 on average) were 58% off, and 86% had the right sign. So rev-vdW-DF2 missed our pass mark (0.2 eV and 25%, with differences under 50% off and 85% right in sign). RPBE met it. Trends between faces are barely tested. No measured case had a halogen, a precursor or a large ligand, or was on Mo or a silicide.", "A random 162 steps were searched again on PET-MAD alone, about three times as hard and from another seed. In rev-vdW-DF2 its top was over 0.1 eV lower (about 14% of a typical barrier) in 24, and that much higher in 11. Only 10 of the lower ones were converged saddles that lead to the products, and those were at most 0.5 eV lower.", "As a test of the program alone, VASP made r²SCAN+rVV10 single points on the same structures for 1099 steps of smaller fragments without spin. Its barriers differed from our DFT code's by a mean 0.004 eV (0.6% of their mean size), and by at most 0.03."], "outcome": "The top is a saddle that was converged on DFT's forces, with a negative curvature along its mode. DFT relaxations from its two sides gave the structures before and after it. Those could stop at 0.05 eV/Å, so either may be a shelf and no true minimum.", "top_above_the_reactants_eV": {"rev-vdW-DF2": 0.83, "r²SCAN+rVV10": 0.92, "optB88-vdW": 0.87, "RPBE": 0.84, "range": "0.09 eV, 10% of their mean size (0.09 eV without RPBE)"}, "reaction_energy_eV": {"rev-vdW-DF2": 0.03, "r²SCAN+rVV10": 0.07, "optB88-vdW": 0.1, "RPBE": -0.18, "range": "0.28 eV, of values near zero (0.07 eV without RPBE)", "signs": "differ, but only by RPBE's"}, "rates": {"about": "By transition-state theory, at kT/h over the highest in free energy of the top and the two sides, with no tunnelling, diffusion or count of equivalent paths. Where two fragments meet, a constant is per site, and is to be multiplied by both coverages. The adsorbate's atoms vibrate harmonically on a rigid slab, with imaginary modes and those under 50 cm⁻¹ raised to that, which understates the entropy of what is loosely bound.", "°C": [200, 300, 400], "forward": {"rev-vdW-DF2_zero_point_change_to_the_top_eV": -0.12, "rev-vdW-DF2_prefactor_over_the_top_at_300_°C_per_s": "2.6e+12", "log10_rate_constant_per_s": {"rev-vdW-DF2": [4.9, 6.2, 7.1], "r²SCAN+rVV10": [3.8, 5.4, 6.4], "optB88-vdW": [4.4, 5.8, 6.8], "RPBE": [4.7, 6.1, 7.1], "range": [1.1, 0.8, 0.7], "range_without_RPBE": [1.1, 0.8, 0.7]}}, "backward": {"rev-vdW-DF2_zero_point_change_to_the_top_eV": -0.12, "rev-vdW-DF2_prefactor_over_the_top_at_300_°C_per_s": "1.1e+12", "log10_rate_constant_per_s": {"rev-vdW-DF2": [4.9, 6.1, 7.0], "r²SCAN+rVV10": [4.2, 5.6, 6.5], "optB88-vdW": [5.1, 6.3, 7.2], "RPBE": [2.5, 4.1, 5.3], "range": [2.6, 2.2, 1.9], "range_without_RPBE": [0.9, 0.7, 0.7]}}}, "in_rev-vdW-DF2": {"apart": {"CHC(O)O*": "C to 2 Rh; O to 2 Rh", "O*": "O to 4 Rh", "CC(O)O*": "C to 4 Rh; O to 1 Rh", "OH*": "O to 2 Rh"}, "along_the_path": {"before": {"eV_against_the_top_on_the_structures_mesh": -0.7, "parting_C1–H2_Å": 1.1, "forming_H2–O6_Å": 2.38, "bonded": "C to 2 Rh; O to 2 Rh (×2)"}, "top": {"eV_against_the_top_on_the_structures_mesh": 0.0, "parting_C1–H2_Å": 1.35, "forming_H2–O6_Å": 1.28, "bonded": "C to 2 Rh; O to 2 Rh (×2)"}, "after": {"eV_against_the_top_on_the_structures_mesh": -0.6, "parting_C1–H2_Å": 2.47, "forming_H2–O6_Å": 0.98, "bonded": "C to 2 Rh; O to 2 Rh (×2)"}}, "at_the_top": {"bonds_to_the_slab_Å": {"C1–Rh(s)": [1.96, 1.96], "O5–Rh(s)": [2.1, 2.1], "O6–Rh(s)": [1.98, 1.98]}, "own_bonds_Å": {"C1–H2": 1.35, "C1–C3": 1.48, "C3–O4": 1.2, "C3–O5": 1.41}, "bader_charge_e": -1.32, "bader_charges_e": {"C1": -0.39, "H2": 0.4, "C3": 1.45, "O4": -1.06, "O5": -0.92, "O6": -0.8}, "work_function_eV": {"clean": 5.37, "with_it": 6.09}, "d_band_centre_of_the_bonded_atoms_when_clean_eV": -1.69, "largest_move_of_a_slab_atom_Å": 0.11, "wavenumbers_cm-1": "1505i 54 159 254 277 311 371 395 454 502 597 653 709 784 997 1002 1241 1703", "structure_Å": "C1 0.00 0.00 1.40; H2 0.00 -1.32 1.72; C3 0.00 1.16 2.32; O4 0.00 1.14 3.53; O5 0.00 2.38 1.62; O6 0.00 -2.58 1.48; Rh(s) 1.42 -0.11 0.06; Rh(s) -1.42 -0.11 0.06; Rh(s) 1.40 2.57 0.07; Rh(s) -1.40 2.57 0.07; Rh(s) 1.39 -2.82 0.10; Rh(s) -1.39 -2.82 0.10"}}, "run_times": ["a search for a fragment's poses with the learned potential PET-MAD (85 atoms): 361 s on 16 vCPUs (AMD EPYC).", "a search for a step's saddles with the learned potential PET-MAD (86 atoms): 2,302 s on 16 vCPUs (Intel Xeon).", "rev-vdW-DF2 search for a saddle and its ends in our DFT code, with the learned potential PET-MAD choosing the steps (86 atoms): 813 s on 16 vCPUs (Intel Xeon).", "rev-vdW-DF2 relaxation of a slab in our DFT code (80 atoms): 67 s on 16 vCPUs (Intel Xeon).", "rev-vdW-DF2 single point on a slab in our DFT code, with a search for lower electronic states, 3 runs (80 to 86 atoms): 36 to 573 s each on 16 vCPUs (AMD EPYC, Intel Xeon).", "r²SCAN+rVV10 single point on a slab in our DFT code, with a search for lower electronic states, 2 runs (80 to 86 atoms): 157 to 701 s each on 16 vCPUs (AMD EPYC, Intel Xeon).", "optB88-vdW single point on a slab in our DFT code, with a search for lower electronic states, 2 runs (80 to 86 atoms): 100 to 129 s each on 16 vCPUs (Intel Xeon).", "RPBE single point on a slab in our DFT code, with a search for lower electronic states, 2 runs (80 to 86 atoms): 56 to 153 s each on 16 vCPUs (AMD EPYC, Intel Xeon).", "searches for saddles and their ends with a learned potential, and not DFT (86 atoms): 27 s on one shared H100.", "rev-vdW-DF2 force constants of an adsorbate by finite differences in our DFT code (86 atoms): 1,054 s on 16 vCPUs (Intel Xeon)."]}